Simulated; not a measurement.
{"formula": "Ni10SnP3", "space_group": "P-3m1", "property": "Mössbauer parameters", "of": {"nucleus": "119Sn"}, "method": {"name": "r²SCAN", "program": "dft", "known_error": "In our tests its isomer shifts missed 27 measured ones by 0.12 mm/s on average, and its splittings were typically a quarter off, and too large for tin(II)."}, "notes": ["The parameters are for atoms at rest. Velocities are for the γ ray of 23.87 keV. The splitting has the sign of eQVzz, for the excited level's tabulated quadrupole moment Q of −132 mb (Stone, IAEA, INDC(NDS)-0833, 2021). A site's number counts its element's sites in the structure's order.", "The isomer shift is against CaSnO₃ or SnO₂, from the density at the nucleus by a straight line that is fitted to the measured shifts of 27 sites. How well it ranks similar crystals hasn't been tested.", "Spin–orbit coupling is left out, which can move the gradients at and beside Sn. In our tests it moved some heavy elements' by next to nothing, and Bi's in Bi₂Se₃ by over half."], "structure": {"cell": {"a": 7.604, "c": 9.535}, "sites": [["Ni", "2c", 0, 0, 0.1195], ["Ni", "2d", "1/3", "2/3", 0.116], ["Ni", "2d", "1/3", "2/3", 0.5962], ["Ni", "6g", 0.3385, 0, 0], ["Ni", "6i", 0.1373, 0.8627, 0.6989], ["Ni", "6i", 0.1887, 0.8113, 0.4276], ["Ni", "6i", 0.4909, 0.5091, 0.2595], ["Sn", "1b", 0, 0, 0.5], ["Sn", "2d", "1/3", "2/3", 0.8609], ["P", "3f", 0.5, 0, 0.5], ["P", "6i", 0.1643, 0.8357, 0.1908]], "relaxed_in": "r²SCAN", "starting_structure": "a measured one from the Crystallography Open Database"}, "values": {"sites": {"Sn1": {"isomer_shift_mm_per_s": 1.43, "quadrupole_splitting_mm_per_s": -0.5, "Vzz_1e21_V_per_m2": 6.09, "asymmetry": 0, "Vzz_axis": "along c"}, "Sn2": {"isomer_shift_mm_per_s": 1.44, "quadrupole_splitting_mm_per_s": 1.11, "Vzz_1e21_V_per_m2": -13.4, "asymmetry": 0, "Vzz_axis": "along c (towards a neighbouring Ni)"}}, "mean_isomer_shift_mm_per_s": 1.44}, "ground_state": {"method": "r²SCAN", "program": "dft", "energy_above_hull_meV_per_atom": 0, "magnetic_order": "none"}, "notes_on_the_results": {"notes": ["By Löwdin's projections, Sn1's valence shell holds 1.46 s and 3.14 p electrons, of which the p orbital along the axis of Vzz holds 1.00 electrons, and the two across it 1.07 each on average; Sn2's valence shell holds 1.47 s and 3.14 p electrons, of which the p orbital along the axis of Vzz holds 1.11 electrons, and the two across it 1.02 each on average. These counts move charge from anions to cations, so they compare only between sites with like neighbours, and to about 0.03 electron. In our tests an imbalance of under 0.2 electron followed the gradient poorly. In a few test crystals an s electron was worth about +3.6 mm/s of shift, and a p electron −0.4."]}, "run_times": {"this_property": ["r²SCAN single point with electric field gradients, 2 runs (42 atoms): 55 s (144 k-points) and 63 s (288 k-points) on 16 vCPUs (AMD EPYC).", "r²SCAN single point (42 atoms, 243 k-points): 83 s on 16 vCPUs (AMD EPYC).", "Together these used 54 vCPU-minutes."]}}